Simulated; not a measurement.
{"formula": "BaSr2PbO5", "space_group": "Immm", "property": "refractive index and optical absorption", "method": {"name": "r²SCAN by independent particles, moved to HSE06's gap, without excitons, local fields, phonons or spin–orbit coupling", "program": "dft", "known_error": "In our tests on 54 crystals with direct gaps over 1.2 eV, it missed the refractive index measured below the gap by 3% on average, while Abbe numbers were about a quarter too high, and absorption near the edge was often only half the measured."}, "notes": ["If p, d or f levels of Pb form a band edge, spin–orbit coupling mixes them, which can brighten a weak or forbidden transition, though not one that parity forbids, and can shrink the spread between polarisations.", "The onsets share the error of HSE06's gap. In our tests on 150 semiconductors to which it gave 1 to 4 eV, HSE06 missed the measured gap by 0.3 eV on average, and was up to about 1 eV too narrow in ionic ones.", "The remaining notes are on the crystal's structure and ground state.", "The gap in r²SCAN is typically 20 to 30% too narrow, by our tests."], "structure": {"cell": {"a": 4.177, "b": 6.121, "c": 12.033}, "sites": [["Ba", "2a", 0, 0, 0], ["Sr", "4j", 0.5, 0, 0.2857], ["Pb", "2c", 0.5, 0.5, 0], ["O", "2d", 0.5, 0, 0.5], ["O", "8l", 0, 0.2435, 0.3669]], "relaxed_in": "r²SCAN", "starting_structure": "a calculated one from the Alexandria database"}, "values": {"refractive_index_at_long_wavelengths": 1.97, "electronic_permittivity": 3.89, "refractive_index_at_589_nm": 2.03, "refractive_index_at_589_nm_by_polarisation": {"along a": 2.04, "along b": 2.01, "along c": 2.04}, "birefringence_at_long_wavelengths": 0.032, "birefringence_at_589_nm": 0.031, "abbe_number": 22, "onset_of_direct_absorption_at_1_per_μm_eV": 3.46, "onset_above_band_gap_eV": 0.41, "onset_of_direct_absorption_at_10_per_μm_eV": 4.22, "direct_absorption_at_589_nm_per_μm": 0, "efficiency_of_an_ideal_solar_cell_0.5_μm_thick_by_direct_absorption_percent": 1.3}, "ground_state": {"method": "r²SCAN", "program": "dft", "energy_above_hull_meV_per_atom": 47, "magnetic_order": "none"}, "notes_on_the_results": {"notes": ["Every transition is moved up by 0.91 eV, which makes the least direct gap 3.20 eV, as in HSE06. The band gap in HSE06 is 3.05 eV, and without phonons nothing is absorbed between the two.", "The transition across r²SCAN's least direct gap, at Γ, is forbidden or nearly so: its Kane energy 2|p|²/m is under 0.01 eV. The first transition at that point whose mean Kane energy is 1 eV or more lies 0.76 eV higher.", "Some polarisation reaches 1 per μm at 3.37 eV, and at 4.04 eV all of them do, a spread of 0.67 eV. By axis, it is first reached at 4.04 eV along a, 3.37 eV along b and 3.83 eV along c.", "Up to 10 eV, the mean ε₂, smoothed by 0.1 eV, has a peak of 5.0 at 7.4 eV.", "Sunlight (AM1.5G) offers 1.6 mA/cm² above the band gap of 3.05 eV, of which a film 500 nm thick on a mirror, with no reflection at its front, absorbs 0.5 by direct transitions. With only the radiative loss of a perfect absorber with that gap, a film's efficiency would be 1.3%."]}, "run_times": {"this_property": ["HSE06 single point with band energies (9 atoms, 72 k-points, bands at 2 k-points): 11 s on 16 vCPUs (Intel Xeon).", "r²SCAN single point with independent-particle optics (9 atoms, 120 k-points, 60-point k-mesh for the optics, 84 bands, k·p interpolation between the k-points): 36 s on 4 vCPUs (Intel Xeon).", "r²SCAN single point with independent-particle optics (9 atoms, 120 k-points, 1 k-point for the optics, 30 empty bands): 14 s on 4 vCPUs (Intel Xeon).", "Together these used 6.3 vCPU-minutes."]}}